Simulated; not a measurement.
{"title": "The resistivity that Mo3Si's own point defects add", "method": "Plane-wave PAW DFT, at 570 eV with a Fermi–Dirac smearing of 0.1 eV. In a small cell of 64 sites, r²SCAN relaxed each defect from one or more shaken starts with no symmetry, and the lowest end was searched for lower electronic and magnetic states in each functional but LAK, which is run without spin, and only where r²SCAN finds no moment. A moment that gains under 0.01 eV is dropped. That form, and up to two within 0.2 eV of it, were then relaxed with their symmetry held in a large cell of 216 sites at the crystal's own lattice, which chose between them. The resistivity is that of a lone defect in the infinite metal, to all orders in the large cell's self-consistent potential (on 3×3×3 k-points), and is averaged over its equivalent sites and orientations. One at.% is one defect for each 100 of the crystal's atoms. For each self-interstitial (Mo and Si), one further start was the lowest form of our separate search, in which a learned potential proposed forms and DFT relaxed them. Its end was ranked in the large cell too, and is taken if it's lower by about 0.02 eV or more. PBEsol, RPBE and LAK take the same structure, scaled to their own volume of the crystal. It's the cold, dilute limit, with no phonons, clusters or Kondo effect, and with no spin–orbit coupling unless that is named.", "our tests": "In our r²SCAN tests on about ten symmetric defects in six good metals, a denser mesh or a smearing of 0.04 eV changed the resistivity by at most 2%, and a cell of half the size by at most 4% (or 5% for one very weak scatterer). On 28 impurities' places, about twice as many fresh starts of the same kinds found nothing lower by more than about 0.01 eV, but other kinds of start often did. The functionals' spread is no bound on the error.", "lab check": "This method passed its lab check on elemental metals. The main method differed from the measured residual resistivities of 67 solutes and vacancies, in 12 elemental metals, by 30% on average, where our limit for passing is 35%. The 6 vacancies were off by a factor of 1.6 on average (5 too high), and the 12 solutes in cobalt by a factor of 1.6 on average (11 too low). The worst was a magnetic solute, too low by a factor of 4.9 in r²SCAN, but within a quarter in three other functionals. The main method differed from 6 less certain values, among them Ru's only two, by a factor of 2.3 on average. We found no measurement for Rh, Ir or a compound.", "host": {"formula": "Mo3Si", "structure": "A15", "space group": "Pm-3n (223)", "a, b and c in r²SCAN, Å": [4.884, 4.884, 4.884]}, "defects": [{"defect": "Si begun between the sites, with a host atom displaced", "the added resistivity in the dilute limit, in µΩ·cm per at.%, as a mean over directions": {"r²SCAN": 31.2, "PBEsol": 31.6, "RPBE": 31.6, "LAK": 31.0}, "the methods' range, as % of their mean": 2, "that resistivity from the small cell, in r²SCAN": {"relaxed": 31.1}, "the relaxed defect, in r²SCAN": {"nearest atoms' distances from it, Å (and those of their sites in the perfect crystal)": ["1 Mo at 2.29 (0.88)", "1 Mo at 2.39 (2.25)", "1 Si at 2.40 (2.23)", "1 Mo at 2.41 (2.30)", "1 Si at 2.45 (2.32)", "1 Mo at 2.51 (2.59)", "1 Mo at 2.54 (2.60)", "1 Mo at 2.81 (2.81)", "1 Mo at 2.84 (2.92)"], "largest move of a host atom, Å": 1.41, "swelling of the crystal at a fixed number of sites, Å³, from the stress": 21.5, "Bader charge, e": -0.34, "host atoms' median Bader charges, e": {"Si": -0.61, "Mo": 0.2}}, "search": {"starts": 5, "of which ended in this form": 3, "next lowest ends, in r²SCAN": [{"eV higher, in the small cell": 0.41, "nearest atoms": {"Si": 1, "Mo": 3}, "shortest distance, Å": 2.04}, {"eV higher, in the small cell": 0.61, "nearest atoms": {"Si": 1, "Mo": 5}, "shortest distance, Å": 2.12}]}, "doubts": ["Some of these results are doubtful; see the notes after them."], "notes_on_the_results": {"doubts": ["A host atom has moved 1.41 Å from its site, so the name says only how the defect began, and the method is less reliable for it."]}}, {"defect": "Mo as an extra atom that has pushed Si off its site", "the added resistivity in the dilute limit, in µΩ·cm per at.%, as a mean over directions": {"r²SCAN": 48.8, "PBEsol": 49.2, "RPBE": 49.5, "LAK": 48.4}, "the methods' range, as % of their mean": 2, "that resistivity from the small cell, in r²SCAN": {"relaxed": 49.9}, "the relaxed defect, in r²SCAN": {"nearest atoms' distances from it, Å (and those of their sites in the perfect crystal)": ["1 Si at 2.41 (0.03)", "3 Mo at 2.77 (2.72)", "3 Mo at 2.79 (2.75)", "3 Mo at 2.81 (2.74)", "3 Mo at 3.00 (2.71)"], "largest move of a host atom, Å": 2.44, "swelling of the crystal at a fixed number of sites, Å³, from the stress": 26.1}, "search": {"starts": 5, "of which ended in this form": 1, "next lowest ends, in r²SCAN": [{"eV higher, in the large cell": 0.18, "nearest atoms": {"Si": 2, "Mo": 6}, "shortest distance, Å": 2.28}, {"eV higher, in the small cell": 2.7, "nearest atoms": {"Mo": 4, "Si": 4}, "shortest distance, Å": 2.24}]}, "doubts": ["Some of these results are doubtful; see the notes after them."], "notes_on_the_results": {"doubts": ["A host atom has moved 2.44 Å from its site, so the method is less reliable for it."]}}, {"defect": "a vacancy on the Si site", "the added resistivity in the dilute limit, in µΩ·cm per at.%, as a mean over directions": {"r²SCAN": 6.99, "PBEsol": 7.17, "RPBE": 7.12, "LAK": 7.19}, "the methods' range, as % of their mean": 3, "that resistivity from the small cell, in r²SCAN": {"relaxed": 7.28, "with the host's atoms left on their sites": 7.36}, "the relaxed defect, in r²SCAN": {"nearest atoms' distances from the empty site, Å (and those of their sites in the perfect crystal)": ["12 Mo at 2.70 (2.73)"], "largest move of a host atom, Å": 0.03, "swelling of the crystal at a fixed number of sites, Å³, from the stress": -4.2}, "search": {"starts": 1}}, {"defect": "a vacancy on the Mo site", "the added resistivity in the dilute limit, in µΩ·cm per at.%, as a mean over directions": {"r²SCAN": 21.7, "PBEsol": 22.3, "RPBE": 22.2, "LAK": 21.3}, "the methods' range, as % of their mean": 5, "that resistivity from the small cell, in r²SCAN": {"relaxed": 22.0, "with the host's atoms left on their sites": 24.2}, "the relaxed defect, in r²SCAN": {"nearest atoms' distances from the empty site, Å (and those of their sites in the perfect crystal)": ["2 Mo at 2.26 (2.44)", "4 Si at 2.67 (2.73)"], "largest move of a host atom, Å": 0.18, "swelling of the crystal at a fixed number of sites, Å³, from the stress": -6.1}, "search": {"starts": 1}}, {"defect": "Si on the Mo site", "the added resistivity in the dilute limit, in µΩ·cm per at.%, as a mean over directions": {"r²SCAN": 14.2, "PBEsol": 14.5, "RPBE": 14.5, "LAK": 14.2}, "the methods' range, as % of their mean": 2, "that resistivity from the small cell, in r²SCAN": {"relaxed": 14.3, "with the host's atoms left on their sites": 15.1}, "the relaxed defect, in r²SCAN": {"nearest atoms' distances from it, Å (and those of their sites in the perfect crystal)": ["2 Mo at 2.36 (2.44)", "1 Si at 2.65 (2.64)", "2 Si at 2.72 (2.73)", "1 Si at 2.79 (2.82)", "2 Mo at 2.91 (2.91)", "2 Mo at 2.95 (2.95)"], "largest move of a host atom, Å": 0.08, "distance from the site's middle, Å": 0.1, "swelling of the crystal at a fixed number of sites, Å³, from the stress": -1.4, "Bader charge, e": 0.06, "host atoms' median Bader charges, e": {"Si": -0.62, "Mo": 0.21}}, "search": {"starts": 1}}, {"defect": "Mo on the Si site", "the added resistivity in the dilute limit, in µΩ·cm per at.%, as a mean over directions": {"r²SCAN": 23.5, "PBEsol": 24.8, "RPBE": 24.3, "LAK": 21.8}, "the methods' range, as % of their mean": 13, "that resistivity from the small cell, in r²SCAN": {"relaxed": 23.8, "with the host's atoms left on their sites": 23.8}, "the relaxed defect, in r²SCAN": {"nearest atoms' distances from it, Å (and those of their sites in the perfect crystal)": ["12 Mo at 2.77 (2.73)"], "largest move of a host atom, Å": 0.04, "swelling of the crystal at a fixed number of sites, Å³, from the stress": 6.3, "Bader charge, e": -0.03, "host atoms' median Bader charges, e": {"Si": -0.62, "Mo": 0.2}}, "search": {"starts": 1}}], "off its composition": {"about": "The host's chemical potentials are those of dilute vacancies and antisites (and of any self-interstitials that were calculated) at a low temperature. An excess is held by the commonest of them, as long as that has under 2% of its sites at 400 °C. Near that limit, or near a switch, several defects share it. In our tests the given value was then up to 45% off at that limit, and up to severalfold or more at a switch. No second phase is allowed for, so a real compound may not get that far off its composition.", "energies of formation at the exact composition, eV": {"Si begun between the sites, with a host atom displaced": {"r²SCAN": 6.66, "PBEsol": 6.61, "RPBE": 6.05}, "Mo as an extra atom that has pushed Si off its site": {"r²SCAN": 8.02, "PBEsol": 7.9, "RPBE": 7.28}, "a vacancy on the Si site": {"r²SCAN": 3.03, "PBEsol": 3.02, "RPBE": 2.83}, "a vacancy on the Mo site": {"r²SCAN": 2.11, "PBEsol": 2.21, "RPBE": 1.92}, "Si on the Mo site": {"r²SCAN": 1.95, "PBEsol": 1.86, "RPBE": 1.73}, "Mo on the Si site": {"r²SCAN": 1.95, "PBEsol": 1.86, "RPBE": 1.73}}, "an excess of Mo": {"is held by": {"r²SCAN": "Mo on the Si site", "PBEsol": "Mo on the Si site", "RPBE": "Mo on the Si site"}, "added resistivity in the dilute limit, µΩ·cm for each at.% more Mo": {"r²SCAN": 23.5, "PBEsol": 24.8, "RPBE": 24.3}}, "an excess of Si": {"is held by": {"r²SCAN": "Si on the Mo site", "PBEsol": "Si on the Mo site", "RPBE": "Si on the Mo site"}, "added resistivity in the dilute limit, µΩ·cm for each at.% more Si": {"r²SCAN": 14.2, "PBEsol": 14.5, "RPBE": 14.5}}}, "series": ["The resistivity of compounds for wiring that are off their composition", "The resistivity of self-interstitials in conductors for wiring", "The resistivity of vacancies in conductors for wiring", "The resistivity of antisites in conductors for wiring"], "structures, in r²SCAN": {"crystal": {"primitive vectors, Å": [[4.8844, 0.0, 0.0], [0.0, 4.8844, 0.0], [0.0, 0.0, 4.8844]], "atoms, Å": ["Si 0 0 0", "Si 2.4422 2.4422 2.4422", "Mo 2.4422 0 3.6633", "Mo 2.4422 0 1.2211", "Mo 0 1.2211 2.4422", "Mo 0 3.6633 2.4422", "Mo 1.2211 2.4422 0", "Mo 3.6633 2.4422 0"], "supercell, in primitive vectors": [[3, 0, 0], [0, 3, 0], [0, 0, 3]]}, "Si begun between the sites, with a host atom displaced": {"place in the crystal, Å": [1.226, 1.776, 0.579], "nearest atoms, from there": ["Si 0 0 0", "Mo -0.097 1.743 -1.478", "Mo 1.271 -1.892 0.703", "Si -1.312 -1.916 -0.604", "Mo -1.27 -0.622 1.954", "Si 1.293 0.685 1.959", "Mo 2.338 0.716 -0.556", "Mo -2.384 0.61 -0.62", "Mo 1.207 -1.798 -1.783", "Mo -1.182 1.871 1.787", "Mo -1.273 -0.582 -3.084", "Si 1.306 0.588 -3.16", "Mo 1.293 3.199 0.66", "Si -1.409 3.38 -0.431", "Mo -1.234 -3.043 1.899", "Mo 1.224 -1.811 3.129", "Si 3.642 -1.75 -0.573", "Mo -1.506 1.822 -3.389", "Si -3.648 0.664 1.834", "Mo 1.557 3.409 -1.775", "Mo -3.688 -1.797 0.649", "Mo 3.673 -0.563 1.877", "Mo 0.002 -4.244 -0.568", "Mo -0.012 0.658 4.306", "Mo -1.228 -3.021 -3.032", "Mo -3.686 -1.801 -1.809", "Mo 3.673 1.896 1.88"]}, "Mo as an extra atom that has pushed Si off its site": {"place in the crystal, Å": [0.016, -9.753, 9.784], "nearest atoms, from there": ["Mo 0 0 0", "Si 1.391 1.391 1.391", "Mo -0.011 -1.271 2.458", "Mo 2.458 -0.011 -1.271", "Mo -1.271 2.458 -0.011", "Mo -0.013 -1.234 -2.497", "Mo -1.234 -2.497 -0.013", "Mo -2.497 -0.013 -1.234", "Mo 1.238 -2.519 -0.031", "Mo -0.031 1.238 -2.519", "Mo -2.519 -0.031 1.238", "Mo 2.73 -0.428 1.157", "Mo -0.428 1.157 2.73", "Mo 1.157 2.73 -0.428", "Si 2.434 -2.464 -2.467", "Si -2.464 -2.467 2.434", "Si -2.467 2.434 -2.464", "Si -2.456 -2.456 -2.456", "Mo 2.388 0.014 3.592", "Mo 0.014 3.592 2.388", "Mo 3.592 2.388 0.014", "Si 2.436 -2.564 2.486", "Si 2.486 2.436 -2.564", "Si -2.564 2.486 2.436", "Mo -0.014 -3.691 2.422", "Mo 2.422 -0.014 -3.691", "Mo -3.691 2.422 -0.014"]}, "a vacancy on the Si site": {"place in the crystal, Å": [0.0, 0.0, 0.0], "nearest atoms, from there": ["Mo 2.417 0 1.209", "Mo 0 1.209 2.417", "Mo 1.209 2.417 0", "Mo 2.417 0 -1.209", "Mo 0 1.209 -2.417", "Mo 0 -1.209 2.417", "Mo 1.209 -2.417 0", "Mo 0 -1.209 -2.417", "Mo -2.417 0 1.209", "Mo -1.209 2.417 0", "Mo -2.417 0 -1.209", "Mo -1.209 -2.417 0", "Si 2.439 2.439 2.439", "Si 2.439 2.439 -2.439", "Si 2.439 -2.439 2.439", "Si 2.439 -2.439 -2.439", "Si -2.439 2.439 2.439", "Si -2.439 2.439 -2.439", "Si -2.439 -2.439 2.439", "Si -2.439 -2.439 -2.439"]}, "a vacancy on the Mo site": {"place in the crystal, Å": [2.442, 0.0, 3.663], "nearest atoms, from there": ["Mo 0 0 -2.261", "Mo 0 0 2.261", "Si 0 2.396 -1.181", "Si -2.396 0 1.181", "Si 0 -2.396 -1.181", "Si 2.396 0 1.181", "Mo -2.445 1.217 -1.231", "Mo -1.217 2.445 1.231", "Mo 1.217 2.445 1.231", "Mo -2.445 -1.217 -1.231", "Mo -1.217 -2.445 1.231", "Mo 1.217 -2.445 1.231", "Mo 2.445 1.217 -1.231", "Mo 2.445 -1.217 -1.231", "Si -2.414 0 -3.653", "Si 0 2.414 3.653", "Si 0 -2.414 3.653", "Si 2.414 0 -3.653", "Mo -1.224 2.445 -3.645", "Mo 1.224 2.445 -3.645", "Mo -2.445 1.224 3.645", "Mo -1.224 -2.445 -3.645", "Mo 1.224 -2.445 -3.645", "Mo -2.445 -1.224 3.645", "Mo 2.445 1.224 3.645", "Mo 2.445 -1.224 3.645"]}, "Si on the Mo site": {"place in the crystal, Å": [2.442, 0.0, 3.663], "nearest atoms, from there": ["Si 0 0.098 0", "Mo 0 -0.004 2.361", "Mo 0 -0.006 -2.362", "Si 0 -2.42 -1.209", "Si -2.43 -0.004 1.217", "Si 2.43 -0.004 1.217", "Si 0 2.446 -1.228", "Mo -2.44 1.226 -1.211", "Mo 2.44 1.226 -1.211", "Mo -1.228 2.443 1.209", "Mo 1.228 2.443 1.209", "Mo -2.444 -1.228 -1.213", "Mo 2.444 -1.228 -1.213", "Mo -1.226 -2.446 1.216", "Mo 1.226 -2.446 1.216", "Si 0 2.425 3.643", "Si -2.427 0.001 -3.645", "Si 2.427 0.001 -3.645", "Si 0 -2.429 3.647", "Mo -2.44 1.225 3.654", "Mo -1.225 -2.44 -3.654", "Mo 1.225 -2.44 -3.654", "Mo 2.44 1.225 3.654", "Mo -2.441 -1.226 3.656", "Mo 2.441 -1.226 3.656", "Mo -1.225 2.441 -3.657", "Mo 1.225 2.441 -3.657"]}, "Mo on the Si site": {"place in the crystal, Å": [0.0, 0.0, 0.0], "nearest atoms, from there": ["Mo 0 0 0", "Mo 2.478 0 1.232", "Mo 0 1.232 2.478", "Mo 1.232 2.478 0", "Mo 2.478 0 -1.232", "Mo 0 1.232 -2.478", "Mo 0 -1.232 2.478", "Mo 1.232 -2.478 0", "Mo 0 -1.232 -2.478", "Mo -2.478 0 1.232", "Mo -1.232 2.478 0", "Mo -2.478 0 -1.232", "Mo -1.232 -2.478 0", "Si 2.447 2.447 2.447", "Si 2.447 2.447 -2.447", "Si 2.447 -2.447 2.447", "Si 2.447 -2.447 -2.447", "Si -2.447 2.447 2.447", "Si -2.447 2.447 -2.447", "Si -2.447 -2.447 2.447", "Si -2.447 -2.447 -2.447"]}}, "run_times": ["r²SCAN relaxation of the perfect crystal (8 atoms): 7 s on 8 vCPUs (AMD EPYC).", "r²SCAN relaxations from several starts, without symmetry, in the DFT code, 8 runs (63 to 65 atoms): 301 to 1,181 s each on 16 vCPUs (AMD EPYC, Intel Xeon).", "r²SCAN search for lower electronic states in the DFT code, 6 runs (63 to 65 atoms): 230 to 881 s each on 16 vCPUs (AMD EPYC, Intel Xeon).", "PBEsol stresses of the perfect crystal, for its volume, in the DFT code (8 atoms): 12 s on 8 vCPUs (AMD EPYC).", "PBEsol search for lower electronic states in the DFT code, 6 runs (63 to 65 atoms): 95 to 506 s each on 16 vCPUs (AMD EPYC, Intel Xeon).", "RPBE stresses of the perfect crystal, for its volume, in the DFT code (8 atoms): 12 s on 8 vCPUs (AMD EPYC).", "RPBE search for lower electronic states in the DFT code, 6 runs (63 to 65 atoms): 98 to 314 s each on 16 vCPUs (AMD EPYC, Intel Xeon).", "r²SCAN relaxation, in which at least one calculation stopped for want of memory, 2 runs: 264 to 1,426 s each on 16 vCPUs (AMD EPYC).", "r²SCAN relaxation, 2 runs (216 to 217 atoms): 21 to 38 s each on one H200.", "r²SCAN residual resistivity in the DFT code, in which at least one calculation stopped for want of memory: 530 s on 16 vCPUs (AMD EPYC).", "r²SCAN residual resistivity in the DFT code (217 atoms): 39 s on one H200.", "PBEsol residual resistivity in the DFT code, in which at least one calculation stopped for want of memory: 424 s on 16 vCPUs (AMD EPYC).", "PBEsol residual resistivity in the DFT code (217 atoms): 27 s on one H200.", "RPBE residual resistivity in the DFT code, in which at least one calculation stopped for want of memory: 212 s on 16 vCPUs (AMD EPYC).", "RPBE residual resistivity in the DFT code (217 atoms): 31 s on one H100.", "LAK stresses of the perfect crystal, for its volume, in the DFT code (8 atoms): 23 s on 8 vCPUs (AMD EPYC).", "LAK residual resistivity in the DFT code, in which at least one calculation stopped for want of memory: 155 s on 16 vCPUs (Intel Xeon).", "LAK residual resistivity in the DFT code (217 atoms): 37 s on one H200.", "r²SCAN residual resistivity in the DFT code, 15 runs (63 to 217 atoms): 45 to 1,655 s each on 16 vCPUs (AMD EPYC, Intel Xeon).", "r²SCAN single point on the perfect supercell in the DFT code, 2 runs (64 to 216 atoms): 10 to 45 s each on 16 vCPUs (AMD EPYC).", "PBEsol single point on the perfect supercell in the DFT code (216 atoms): 26 s on 16 vCPUs (AMD EPYC).", "RPBE single point on the perfect supercell in the DFT code (216 atoms): 36 s on 16 vCPUs (AMD EPYC).", "r²SCAN stresses of the perfect crystal, for its volume, in the DFT code (8 atoms): 22 s on 8 vCPUs (AMD EPYC).", "r²SCAN relaxation, 5 runs (215 to 217 atoms): 104 to 1,119 s each on 16 vCPUs (AMD EPYC, Intel Xeon).", "PBEsol residual resistivity in the DFT code, 5 runs (215 to 217 atoms): 171 to 798 s each on 16 vCPUs (AMD EPYC, Intel Xeon).", "RPBE residual resistivity in the DFT code, 5 runs (215 to 217 atoms): 205 to 719 s each on 16 vCPUs (AMD EPYC, Intel Xeon).", "LAK residual resistivity in the DFT code, 5 runs (215 to 217 atoms): 359 to 1,695 s each on 16 vCPUs (AMD EPYC, Intel Xeon)."]}